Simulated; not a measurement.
{"formula": "TiRuPtGa", "space_group": "I-4m2", "property": "Bader charges", "method": {"name": "r²SCAN, with Bader's analysis of the density", "program": "our DFT code", "known_error": "In our tests on over 100 crystals, our DFT code's and VASP's mean charges of an element differed by 0.01 e in the median, and by about 0.3 e at most, in perchlorates, where our DFT code's match a calculation with all the electrons."}, "notes": ["A Bader charge is not an oxidation state: in a salt it's usually smaller, and in an alloy it also counts how the atoms share the space.", "Our own script averages the atoms' charges, and gives any maximum of the density on a bond between two like atoms of a non-metal or metalloid to those atoms.", "Electrons between the atoms, as in an electride, count as an atom's unless the density has a maximum there.", "The values leave out spin–orbit coupling."], "values": {"mean_charges_e": {"Ti": 1.54, "Ru": -0.7, "Pt": -1.3, "Ga": 0.46}, "mean_basin_volumes_Å3": {"Ti": 8.9, "Ru": 17.2, "Pt": 19.8, "Ga": 11.7}}, "structure": {"cell": {"a": 4.096, "c": 6.867}, "sites": [["Ti", "2a", 0, 0, 0], ["Ru", "2c", 0, 0.5, 0.25], ["Pt", "2d", 0, 0.5, 0.75], ["Ga", "2b", 0, 0, 0.5]], "relaxed_in": "r²SCAN", "starting_structure": "a calculated one from the Alexandria database"}, "ground_state": {"method": "r²SCAN", "program": "our DFT code", "energy_above_hull_meV_per_atom": 0, "magnetic_order": "none"}, "notes_on_the_results": {"notes": ["The remaining notes are on the crystal's structure and ground state.", "The crystal's relaxation began in space group F-43m with 4 atoms in the primitive cell, and didn't keep that symmetry."]}, "run_times": {"this_property": ["Our DFT code, r²SCAN single point with Bader charges (16 atoms, 1,024 k-points): 41 s on 16 vCPUs (Intel Xeon)."]}}